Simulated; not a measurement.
{"material": "YCoSi2", "space_group": "Cmcm (63)", "method": "Plane-wave PAW DFT in our DFT code, on a perfect, fully ordered crystal, which may really be disordered, or stable only at another pressure or temperature. The main method, r²SCAN, relaxed it at 0 K within its space group, and searched its primitive cell for a lower electronic or magnetic state. Its Fermi surface is in r²SCAN, PBEsol, LAK (the meta-GGA of Lebeda, Aschebrock and Kümmel), HSE06 and r²SCAN with spin–orbit coupling, all from that structure and any moments, with no further search. Spin–orbit coupling is left out unless it's named. The interpolated bands were cut into sheets at a row of energies, for a thermal mean at 295 K, and Chambers's formula was summed over the electrons' semiclassical orbits on them, without magnetic breakdown. Except in any section on phonons, the scattering isn't calculated. Every state is assumed to have either the same mean free path λ or the same relaxation time, whose size then cancels from the weak-field Hall coefficient. In r²SCAN with spin–orbit coupling the sheets are the program's coarser ones, since the run with the usual ones failed. The Hall tensors for assumed scattering in r²SCAN with spin–orbit coupling, at 295 K, and any bands' parts of them, come instead from further runs, in which our own code summed the weak-field limit of Chambers's formula over the sheets' triangles, with no orbits. Those sheets were cut at the usual accuracy, though in r²SCAN with spin–orbit coupling without the program's optional refinement.", "definitions": "The Hall tensor R is that of E = (R B) × J, and is negative for electrons. Its mean is a third of its trace. The Hall density is 1/|eR|, from that mean, and counts the carriers only for a single round pocket. ρλ is the resistivity times an equal path, and its mean is that of the mean conductivity. The Hall mobility is the size of the mean R over the mean resistivity, so in an anisotropic metal it mixes directions. It's left out where the anisotropy is extreme, or puts it above the mobility for every choice of axes. The ballistic conductance is per area of the named plane. x lies along a, y in the plane of a and b, and z at right angles to both.", "tests": "Our tests, as shares of a Hall tensor's largest component (or of 0.5e-10 m³/C, if that is more), for assumed scattering: in the main method, finer meshes and sheets moved about 4,000 metals' tensors at 0 K by a median 0.3%, about one in 100 by over 10%, and the worst by 56%. Our own sum over the triangles stands in for the orbits where the usual sheets failed, where ρλ differs over tenfold between directions, or where the tensors at 0 and 295 K lie very far apart. In PBEsol, VASP with BoltzTraP2 repeated 131 cells of up to 8 atoms within a median 2.5% for equal paths and 5% for equal times, though a tenth were over about 20% off, and the worst 73%. The finer settings moved the mean transverse magnetoresistance at 100 T nm by a median 0.3% of itself and up to 20%, where it's over 0.001%. HSE06's k-mesh is twice as coarse as the others', and neither it nor the phonons' meshes were tested.", "lab_check": "Our Hall coefficients missed their lab check, which was fixed beforehand for equal paths. In 15 nonmagnetic compounds at room temperature, two of them silicides and none an aluminide, the main method's differed from the measured ones by a median 59%, with one sign wrong, and 5 of 14 elements' signs were wrong too. For equal times the compounds' differed by 57%, with no sign wrong. With the phonons' own scattering they differed by 39%, with no sign wrong, in the 14 that gave a value. Most of the measurements are of films or were read off figures, and three doubtful ones were left out. Other studies of three of our worst misses, which we looked for only afterwards, differ from those used by up to tenfold and lie nearer to ours, so these figures may overstate our errors up to twofold.", "doubts": ["Some of these results are doubtful; see the notes after them."], "with_the_phonons'_scattering": "Its phonons weren't calculated, so its stability is unchecked too.", "Hall_coefficient_at_295_K_for_assumed_scattering_1e-10_m3_C": {"r²SCAN": {"equal_mean_free_paths": {"field along a": 2.6, "field along b": 0.674, "field along c": 1.83, "mean": 1.7}, "equal_relaxation_times": {"field along a": 2.43, "field along b": 0.629, "field along c": 1.41, "mean": 1.49}}, "PBEsol": {"equal_mean_free_paths": {"field along a": 2.8, "field along b": 0.497, "field along c": 2.07, "mean": 1.79}, "equal_relaxation_times": {"field along a": 2.47, "field along b": 0.677, "field along c": 1.46, "mean": 1.54}}, "LAK": {"equal_mean_free_paths": {"field along a": 2.5, "field along b": 0.751, "field along c": 1.78, "mean": 1.68}, "equal_relaxation_times": {"field along a": 2.4, "field along b": 0.703, "field along c": 1.35, "mean": 1.49}}, "HSE06": {"equal_mean_free_paths": {"field along a": 1.63, "field along b": 0.851, "field along c": 1.7, "mean": 1.39}, "equal_relaxation_times": {"field along a": 1.72, "field along b": 0.725, "field along c": 1.07, "mean": 1.17}}, "r²SCAN with spin–orbit coupling": {"equal_mean_free_paths": {"field along a": 2.51, "field along b": 0.659, "field along c": 1.82, "mean": 1.66}, "equal_relaxation_times": {"field along a": 2.38, "field along b": 0.615, "field along c": 1.39, "mean": 1.46}}}, "its_mean_for_equal_paths": {"sign": "All 5 methods with a value have it positive, though they share that assumption.", "range_across_methods_1e-10_m3_C": 0.4, "as_percent_of_their_mean_size": 24.0}, "from_that_mean": {"r²SCAN": {"sign": "as of holes", "Hall_density_1e22_per_cm3": 3.67, "Hall_density_per_atom": 0.591, "Hall_mobility_for_each_nm_of_path_cm2_V_s": 1.33}, "PBEsol": {"sign": "as of holes", "Hall_density_1e22_per_cm3": 3.49, "Hall_density_per_atom": 0.562, "Hall_mobility_for_each_nm_of_path_cm2_V_s": 1.42}, "LAK": {"sign": "as of holes", "Hall_density_1e22_per_cm3": 3.72, "Hall_density_per_atom": 0.599, "Hall_mobility_for_each_nm_of_path_cm2_V_s": 1.3}, "HSE06": {"sign": "as of holes", "Hall_density_1e22_per_cm3": 4.49, "Hall_density_per_atom": 0.722, "Hall_mobility_for_each_nm_of_path_cm2_V_s": 1.08}, "r²SCAN with spin–orbit coupling": {"sign": "as of holes", "Hall_density_1e22_per_cm3": 3.75, "Hall_density_per_atom": 0.604, "Hall_mobility_for_each_nm_of_path_cm2_V_s": 1.3}}, "by_band_in_r²SCAN_for_equal_paths": {"about": "The bands near the Fermi level, upwards in energy, but for those with next to no part. Two that a screw axis sticks together on a face of the zone count as one.", "bands": [{"percent_of_the_conductivity": 0.1, "part_of_the_mean_Hall_coefficient_1e-10_m3_C": 0.07}, {"percent_of_the_conductivity": 57.4, "part_of_the_mean_Hall_coefficient_1e-10_m3_C": 2.51}, {"percent_of_the_conductivity": 42.5, "part_of_the_mean_Hall_coefficient_1e-10_m3_C": -0.881}]}, "magnetoresistance": {"about": "The rise of the resistivity in a field, in % and to no finer than 0.001, for equal paths. It depends only on the field times the path. A mean is over fields and currents along x, y and z. These values have no lab check.", "transverse_mean": {"r²SCAN": {"100 T nm": 1.2, "1000 T nm": 36.0}, "PBEsol": {"100 T nm": 1.3, "1000 T nm": 38.0}, "LAK": {"100 T nm": 1.3, "1000 T nm": 36.0}, "HSE06": {"100 T nm": 1.1, "1000 T nm": 35.0}, "r²SCAN with spin–orbit coupling": {"100 T nm": 1.1, "1000 T nm": 36.0}}, "longitudinal_mean": {"r²SCAN": {"100 T nm": 0.61, "1000 T nm": 15.0}, "PBEsol": {"100 T nm": 0.65, "1000 T nm": 15.0}, "LAK": {"100 T nm": 0.62, "1000 T nm": 15.0}, "HSE06": {"100 T nm": 0.54, "1000 T nm": 15.0}, "r²SCAN with spin–orbit coupling": {"100 T nm": 0.51, "1000 T nm": 14.0}}, "in_r²SCAN_at_100_T_nm": {"field along x": {"current along x": 0.32, "current along y": 2.3, "current along z": 0.38}, "field along y": {"current along x": 1.4, "current along y": 1.3, "current along z": 0.85}, "field along z": {"current along x": 0.57, "current along y": 1.9, "current along z": 0.23}}}, "Fermi_surface": {"r²SCAN": {"rho_lambda_1e-16_ohm_m2": {"along a": 11.2, "along b": 33.0, "along c": 8.62, "mean": 12.7}, "mean_speed_1e5_m_s": 5.75, "ballistic_conductance_1e15_S_m2": {"(001)": 0.751, "(100)": 0.622, "(010)": 0.318, "(110)": 0.612, "(101)": 0.697, "(011)": 0.736, "(111)": 0.688}}, "PBEsol": {"rho_lambda_1e-16_ohm_m2": {"along a": 11.2, "along b": 31.7, "along c": 8.5, "mean": 12.6}, "mean_speed_1e5_m_s": 5.4, "ballistic_conductance_1e15_S_m2": {"(001)": 0.762, "(100)": 0.629, "(010)": 0.326, "(110)": 0.618, "(101)": 0.705, "(011)": 0.747, "(111)": 0.696}}, "LAK": {"rho_lambda_1e-16_ohm_m2": {"along a": 11.2, "along b": 34.4, "along c": 8.7, "mean": 12.9}, "mean_speed_1e5_m_s": 5.78, "ballistic_conductance_1e15_S_m2": {"(001)": 0.744, "(100)": 0.621, "(010)": 0.309, "(110)": 0.611, "(101)": 0.692, "(011)": 0.729, "(111)": 0.683}}, "HSE06": {"rho_lambda_1e-16_ohm_m2": {"along a": 11.2, "along b": 34.6, "along c": 8.75, "mean": 12.9}, "mean_speed_1e5_m_s": 7.21, "ballistic_conductance_1e15_S_m2": {"(001)": 0.745, "(100)": 0.624, "(010)": 0.306, "(110)": 0.613, "(101)": 0.689, "(011)": 0.73, "(111)": 0.68}}, "r²SCAN with spin–orbit coupling": {"rho_lambda_1e-16_ohm_m2": {"along a": 11.3, "along b": 33.5, "along c": 8.69, "mean": 12.8}, "mean_speed_1e5_m_s": 5.69, "ballistic_conductance_1e15_S_m2": {"(001)": 0.745, "(100)": 0.62, "(010)": 0.313, "(110)": 0.609, "(101)": 0.692, "(011)": 0.73, "(111)": 0.683}}}, "at_0_K": {"Hall_coefficient_1e-10_m3_C": {"r²SCAN": {"equal_mean_free_paths": {"field along a": 2.66, "field along b": 0.729, "field along c": 1.74, "mean": 1.71}, "equal_relaxation_times": {"field along a": 2.54, "field along b": 0.643, "field along c": 1.38, "mean": 1.52}}}, "largest_change_of_a_component_with_finer_meshes_and_sheets_in_r²SCAN": {"equal_mean_free_paths": {"1e-10_m3_C": 0.009, "percent_of_the_largest_component": 0.3}, "equal_relaxation_times": {"1e-10_m3_C": 0.005, "percent_of_the_largest_component": 0.2}}}, "copper_calculated_likewise": {"Hall_coefficient_at_295_K_1e-10_m3_C": {"with_the_phonons'_scattering": {"r²SCAN": -0.399, "PBEsol": -0.389, "RPBE": -0.477}, "equal_mean_free_paths": {"r²SCAN": -0.357, "PBEsol": -0.358, "LAK": -0.35, "HSE06": -0.375}, "equal_relaxation_times": {"r²SCAN": -0.452, "PBEsol": -0.453, "LAK": -0.444, "HSE06": -0.472}}, "transverse_magnetoresistance_at_100_T_nm_percent": {"r²SCAN": 0.027, "PBEsol": 0.027, "LAK": 0.027, "HSE06": 0.028}}, "structure_in_r²SCAN": {"conventional_cell": {"lengths_A": [4.0245, 16.1672, 3.9589], "angles_deg": [90.0, 90.0, 90.0]}, "primitive_vectors_A": [[2.0122, -8.0836, 0.0], [2.0122, 8.0836, 0.0], [0.0, 0.0, 3.9589]], "fractional_sites": [["Y", 0.8918, 0.1082, 0.25], ["Y", 0.1082, 0.8918, 0.75], ["Co", 0.6796, 0.3204, 0.25], ["Co", 0.3204, 0.6796, 0.75], ["Si", 0.5432, 0.4568, 0.25], ["Si", 0.4568, 0.5432, 0.75], ["Si", 0.2499, 0.7501, 0.25], ["Si", 0.7501, 0.2499, 0.75]]}, "notes_on_the_results": {"doubts": ["In HSE06 the program warned of a possible lower state, with a gap or unpaired spins, though true metals can get that warning too. None was searched for.", "In r²SCAN its ρλ differs 3.8-fold between directions, so a polycrystal's Hall coefficient can lie far from this mean."]}, "run_times": ["r²SCAN relaxation of the crystal, with a search for lower electronic states, in our DFT code (8 atoms): 385 s on 32 vCPUs (Intel Xeon).", "r²SCAN Fermi sheets at 295 K, with their orbits in a magnetic field, in our DFT code (8 atoms): 360 s on 16 vCPUs (AMD EPYC 9755).", "r²SCAN Fermi sheets at 0 K, with their orbits in a magnetic field, in our DFT code, 2 runs (8 atoms): 32 to 59 s each on 16 vCPUs (AMD EPYC).", "PBEsol Fermi sheets at 295 K, with their orbits in a magnetic field, in our DFT code (8 atoms): 309 s on 16 vCPUs (Intel Xeon).", "LAK Fermi sheets at 295 K, with their orbits in a magnetic field, in our DFT code (8 atoms): 217 s on 16 vCPUs (Intel Xeon).", "HSE06 Fermi sheets at 295 K, with their orbits in a magnetic field, in our DFT code (8 atoms): 688 s on 16 vCPUs (Intel Xeon).", "r²SCAN with spin–orbit coupling Fermi sheets at 295 K, with their orbits in a magnetic field, in our DFT code, in which at least one calculation stopped for want of memory: 228 s on 16 vCPUs (AMD EPYC).", "r²SCAN with spin–orbit coupling Fermi sheets at 295 K, with their orbits in a magnetic field, in our DFT code (8 atoms): 262 s on 16 vCPUs (Intel Xeon).", "r²SCAN with spin–orbit coupling Fermi sheets at 295 K, for the sum over their triangles, in our DFT code (8 atoms): 154 s on 16 vCPUs (AMD EPYC)."]}